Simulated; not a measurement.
{"formula": "Li2CaZnF6", "space_group": "R3", "property": "refractive index and optical absorption", "method": {"name": "r²SCAN by independent particles, moved to HSE06's gap, without excitons, local fields, phonons or spin–orbit coupling", "program": "dft", "known_error": "In our tests on 54 crystals with direct gaps over 1.2 eV, it missed the refractive index measured below the gap by 3% on average, while Abbe numbers were about a quarter too high, and absorption near the edge was often only half the measured."}, "notes": ["The onsets rest on HSE06's gap, which is too narrow in such halides, and leave out excitons, which lower a real edge and so take back part of that error. In our tests on five, that gap lay from 1.5 eV under the measured edge of absorption to 0.3 above it.", "The remaining notes are on the crystal's structure and ground state.", "The gap of a halide in r²SCAN is typically 25 to 35% too narrow, by our tests."], "values": {"refractive_index_at_long_wavelengths": 1.44, "electronic_permittivity": 2.07, "refractive_index_at_589_nm": 1.45, "refractive_index_at_589_nm_by_polarisation": {"across c": 1.45, "along c": 1.44}, "birefringence_at_long_wavelengths": 0.01, "birefringence_at_589_nm": 0.01, "abbe_number": 100, "onset_of_direct_absorption_at_1_per_μm_eV": 8.71, "onset_above_band_gap_eV": 0.52, "onset_of_direct_absorption_at_10_per_μm_eV": 9.36, "direct_absorption_at_589_nm_per_μm": 0, "efficiency_of_an_ideal_solar_cell_0.5_μm_thick_by_direct_absorption_percent": 0.0}, "structure": {"cell": {"a": 5.228, "c": 14.049}, "sites": [["Li", "3a", 0, 0, 0], ["Li", "3a", 0, 0, 0.4969], ["Ca", "3a", 0, 0, 0.2146], ["Zn", "3a", 0, 0, 0.7054], ["F", "9b", 0.0079, 0.3228, 0.1011], ["F", "9b", 0.0195, 0.6177, 0.2723]], "relaxed_in": "r²SCAN", "starting_structure": "a calculated one from the Alexandria database"}, "ground_state": {"method": "r²SCAN", "program": "dft", "energy_above_hull_meV_per_atom": 50, "magnetic_order": "none"}, "notes_on_the_results": {"notes": ["Every transition is moved up by 1.74 eV, which makes the least direct gap 8.27 eV, as in HSE06. The band gap in HSE06 is 8.19 eV, and without phonons nothing is absorbed between the two.", "The transition across r²SCAN's least direct gap, at Γ, is weak: its Kane energy 2|p|²/m is 0.21 eV, as a mean over polarisations (0.31 across c and 0.00 along c). That is summed over the 2 transitions within about 0.03 eV of the lowest. The first transition at that point whose mean Kane energy is 1 eV or more lies 0.73 eV higher.", "Direct absorption that is under 1 per μm, but can still matter in a thick piece, begins at the least direct gap of 8.27 eV.", "Some polarisation reaches 1 per μm at 8.59 eV, and at 8.98 eV all of them do, a spread of 0.39 eV. By axis, it is first reached at 8.59 eV across c and 8.98 eV along c.", "Up to 15 eV, the mean ε₂, smoothed by 0.1 eV, has peaks of 1.6 at 11.4 eV, 2.0 at 13.0 eV and 2.5 at 14.0 eV."]}, "run_times": {"this_property": ["HSE06 single point with band energies (10 atoms, 4×4×4 k-mesh, bands at 1 k-point): 18 s on 16 vCPUs (Intel Xeon).", "r²SCAN single point with independent-particle optics (10 atoms, 162 k-points, 81-point k-mesh for the optics, 70 bands, k·p interpolation between the k-points): 17 s on 4 vCPUs (Intel Xeon).", "r²SCAN single point with independent-particle optics (10 atoms, 162 k-points, 1 k-point for the optics, 26 empty bands): 25 s on 4 vCPUs (Intel Xeon).", "Together these used 7.6 vCPU-minutes."]}}